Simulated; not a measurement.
{"formula": "Co7Ni", "space_group": "Fm-3m", "property": "relaxed structure and formation energy", "method": {"name": "r²SCAN", "program": "dft", "known_error": "On magnetic metals in our tests, it missed measured formation enthalpies by 0.08 eV per atom and volumes by 2% on average. Its competing phases and elements may have used one too. Put on one zero, their energies agreed within 0.13 meV per atom in nine of ten, but about one magnetic run in fifty ended in another state."}, "notes": ["A learned potential took the relaxation's first steps, and DFT finished it. No distortion of lower symmetry was looked for, except any that an order of spins or orbitals brings, so the crystal may be unstable against one.", "The hull is built from a list of measured and predicted phases of these elements, in the same method. Most of those were relaxed by a learned potential and then loosely by DFT, which in a few left the potential's cell as it was.", "In our tests the cohesive energies of 22 transition metals missed by 0.4 eV per atom on average, and a compound carries its elements' errors in proportion.", "The states at the Fermi level are averaged over about 0.1 eV.", "A label such as Co1 counts that element's sites, in the structure's order.", "The formation energy is relative to ferromagnetic fcc Co (lower in r²SCAN than its usual form) and ferromagnetic fcc Ni.", "Our list of phases has no other structure of this formula, so none was compared.", "r²SCAN puts the magnetic metals Cr, Fe and Co too low in energy beside many of their compounds, so one that has been made can seem unstable, most of all where that element is among its competing phases. In our tests, the formation energies of CoSb, Co₂P, Zr₂Co, HfCo₂, FeGe, FeSi and Cr₃Si lay about 0.1 to 0.2 eV per atom above measured ones, but those of Pt's alloys with Cr or Fe (CrPt₃, FePt, FePt₃ and Fe₃Pt) lay about as far below.", "r²SCAN can give a metal moments that are too large, or that the real one lacks, and can choose the wrong order."], "structure": {"cell": {"a": 7.009}, "sites": [["Co", "4a", 0, 0, 0], ["Co", "24d", 0, 0.25, 0.25], ["Ni", "4b", 0.5, 0.5, 0.5]], "relaxed_in": "r²SCAN", "before_relaxation": {"source": "a calculated one from the Alexandria database", "space_group": "Fm-3m", "cell": {"a": 7.053}, "sites": [["Co", "4a", 0, 0, 0], ["Co", "24d", 0, 0.25, 0.25], ["Ni", "4b", 0.5, 0.5, 0.5]]}}, "values": {"formation_energy_eV_per_atom": 0.007, "energy_above_hull_meV_per_atom": 17, "cohesive_energy_eV_per_atom": 4.71, "band_gap_eV": 0.0, "states_at_fermi_level_per_eV_per_atom": 0.77, "unenhanced_sommerfeld_coefficient_mJ_per_K2_per_mol_of_atoms": 1.82, "density_g_per_cm3": 9.09, "volume_Å3_per_atom": 10.76, "magnetic_order": "ferromagnetic", "kind_of_order_is_decided_in_this_method": true, "net_moment_μB_per_formula_unit": 13.73, "dimensions_of_bonding": 3, "is_polar": false, "nearest_neighbours_Å": {"Co–Co": 2.48, "Co–Ni": 2.48}, "neighbours": {"Co1": "12 Co at 2.48 Å [cuboctahedron]", "Co2": "10 Co at 2.48 Å and 2 Ni at 2.48 Å [cuboctahedron]", "Ni": "12 Co at 2.48 Å [cuboctahedron]"}, "lowest_mixture_of_other_formulas": [{"formula": "Co3Ni", "space_group": "P6_3/mmc", "share_of_atoms": 0.5, "formation_energy_eV_per_atom": -0.021, "structure_is_from": "the Materials Project"}, {"formula": "Co", "share_of_atoms": 0.5}], "energy_above_that_mixture_meV_per_atom": 17}, "notes_on_the_results": {"notes": ["The relaxed crystal is itself among the listed phases, one from Alexandria."]}, "run_times": {"relaxation_and_ground_state": ["The learned potential PET-OMat, first guess at the structure, which DFT may not use (8 atoms): 11 s on 4 vCPUs (AMD EPYC).", "r²SCAN single point, 10 runs: from 6 s (8 atoms, 8×8×8 k-mesh, light settings) to 61 s (16 atoms, 500 k-points, spin-polarised) on 4 vCPUs, summing to 3.7 min.", "r²SCAN relaxation, 2 runs (spin-polarised): 36 s (8 atoms, 432 k-points, 5 steps) and 89 s (16 atoms, 256 k-points, 7 steps) on 4 vCPUs (AMD EPYC).", "r²SCAN relaxation (8 atoms, 432 k-points, spin-polarised, 10 steps): 16 s on 16 vCPUs (AMD EPYC).", "r²SCAN single point, 5 runs (8 atoms, 8×8×8 k-mesh, spin-polarised, light settings): 14 s to 4.1 min each on 4 vCPUs (AMD EPYC), summing to 9.1 min.", "r²SCAN relaxation (8 atoms, 432 k-points, spin-polarised, 2 steps): 41 s on 4 vCPUs (AMD EPYC).", "r²SCAN single point with band energies (8 atoms, 1,024 k-points, bands at 96 k-points, spin-polarised): 15 s on 4 vCPUs (AMD EPYC 9R45).", "Together these used 68 vCPU-minutes."]}}